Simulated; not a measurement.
{"formula": "ScZn2Al", "space_group": "P4/mmm", "property": "electric field gradients and quadrupole couplings", "method": {"name": "r²SCAN", "program": "dft", "known_error": "In our tests on 74 crystals, 83 quadrupole couplings of various elements lay typically 10% from the measured ones, and within 25% four times in five, though small ones can be far off."}, "notes": ["The gradients are for atoms at rest. Vzz is the tensor's principal value of largest size. A coupling is the size of eQVzz/h, for the isotope's tabulated quadrupole moment Q (Stone, IAEA, INDC(NDS)-0833, 2021)."], "caution": "Some of these results are doubtful; see the notes after them.", "structure": {"cell": {"a": 4.07, "c": 3.997}, "sites": [["Sc", "1a", 0, 0, 0], ["Zn", "2e", 0, 0.5, 0.5], ["Al", "1c", 0.5, 0.5, 0]], "relaxed_in": "r²SCAN", "starting_structure": "a calculated one from the Alexandria database"}, "values": {"sites": {"Sc": {"Vzz_1e21_V_per_m2": -0.16, "asymmetry": 0.0, "isotope": "45Sc", "quadrupole_coupling_size_MHz": 0.829, "highest_NQR_line_MHz": 0.178}, "Zn": {"Vzz_1e21_V_per_m2": 2.24, "asymmetry": 0.61, "isotope": "67Zn", "quadrupole_coupling_size_MHz": 6.6, "highest_NQR_line_MHz": 1.86}, "Al": {"Vzz_1e21_V_per_m2": 2.14, "asymmetry": 0.0, "Vzz_axis": "along c", "isotope": "27Al", "quadrupole_coupling_size_MHz": 7.59, "highest_NQR_line_MHz": 2.28}}}, "ground_state": {"method": "r²SCAN", "program": "dft", "energy_above_hull_meV_per_atom": 52, "magnetic_order": "none"}, "notes_on_the_results": {"notes": ["By Löwdin's projections, Al's p orbital along the axis of Vzz holds 0.92 electrons, and the two across it 1.03 each on average. These counts move charge from anions to cations, so they compare only between sites with like neighbours, and to about 0.03 electron. In our tests an imbalance of under 0.2 electron followed the gradient poorly.", "At Sc and Zn, a coarser mesh of k-points may change the gradient by up to a quarter, or by 0.04 × 10²¹ V/m² where it is small."]}, "run_times": {"this_property": ["r²SCAN single point with electric field gradients (4 atoms, 14,896 k-points): 12 s on 16 vCPUs (Intel Xeon).", "r²SCAN single point with electric field gradients (4 atoms, 5,600 k-points): 32 s on 4 vCPUs (Intel Xeon).", "r²SCAN single point (4 atoms, 3,168 k-points): 18 s on 4 vCPUs (Intel Xeon).", "Together these used 6.5 vCPU-minutes."]}}